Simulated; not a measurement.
{"formula": "Zr2VSe4", "space_group": "C2/m", "property": "Bader charges", "method": {"name": "r²SCAN, with Bader's analysis of the density", "program": "our DFT code", "known_error": "In our tests on over 100 crystals, our DFT code's and VASP's mean charges of an element differed by 0.01 e in the median, and by about 0.3 e at most, in perchlorates, where our DFT code's match a calculation with all the electrons."}, "notes": ["Sites are numbered by element in the order of the structure's list, and are given only where an element's atoms differ by 0.05 e or more.", "A Bader charge is not an oxidation state: in a salt it's usually smaller, and in an alloy it also counts how the atoms share the space.", "Our own script averages the atoms' charges, and gives any maximum of the density on a bond between two like atoms of a non-metal or metalloid to those atoms.", "Electrons between the atoms, as in an electride, count as an atom's unless the density has a maximum there.", "The remaining notes are on the crystal's structure and ground state.", "Without a U, r²SCAN can turn an insulating sulfide or selenide with moments into a metal, as r²SCAN did GaV₄S₈ in our tests, though most such metals had no gap in HSE06 either.", "r²SCAN can give a metal moments that are too large, or that the real one lacks, and can choose the wrong order."], "caution": "The crystal's structure or ground state is in some doubt; see the notes after the results.", "values": {"mean_charges_e": {"Zr": 1.77, "V": 1.22, "Se": -1.19}, "charges_of_unlike_sites_e": {"Se1": -1.15, "Se2": -1.22}, "mean_basin_volumes_Å3": {"Zr": 14.2, "V": 11.6, "Se": 28.0}}, "structure": {"cell": {"a": 14.197, "b": 3.689, "c": 6.52, "beta": 117.05}, "sites": [["Zr", "4i", 0.2541, 0, 0.2728], ["V", "2a", 0, 0, 0], ["Se", "4i", 0.1134, 0, 0.4432], ["Se", "4i", 0.3779, 0, 0.043]], "relaxed_in": "r²SCAN", "starting_structure": "a calculated one from the Alexandria database"}, "ground_state": {"method": "r²SCAN", "program": "our DFT code", "energy_above_hull_meV_per_atom": 13, "magnetic_order": "antiferromagnetic"}, "notes_on_the_results": {"notes": ["The remaining notes are on the crystal's structure and ground state.", "In its magnetic order, a distortion shifts atoms by up to 0.01 Å, which is averaged out in the structure that is given."]}, "run_times": {"this_property": ["Our DFT code, r²SCAN single point with Bader charges (28 atoms, 192 k-points, spin-polarised): 4.4 min on 16 vCPUs (AMD EPYC)."]}}